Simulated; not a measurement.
{"title": "Selective deposition: the packing of a layer of HBpin [pinacolborane] on amorphous SiO₂ with 4.1 OH per nm²", "series": [{"series": "Selective deposition: a layer of HBpin [pinacolborane] on each surface", "what_changes": "the surface"}, {"series": "Selective deposition: a layer of each inhibitor on amorphous SiO₂ with 4.1 OH per nm²", "what_changes": "the inhibitor"}], "layer": "a layer of BC₆H₁₂O₂ from HBpin, held by B–O bonds, in place of some of the face's H", "equation": "HBpin + H* → BC₆H₁₂O₂* + H₂", "notation": "A star marks what is bound to the surface.", "method": {"slab": "The slab was cut from a glass that the learned potential PET-MAD-S 1.6 quenched from the melt, and that r²SCAN+rVV10 relaxed to zero stress. Its lower part is held, and the cut bonds there are capped with H or OH. That potential chose which silanols to condense, and annealed the top, and r²SCAN+rVV10 then chose among several forms. For this record DFT relaxed all but the 34 held atoms of the slab's 101 (Si₂₉H₁₂O₆₀), in a periodic cell of 12.05 by 12.04 Å at 91° (1.45 nm²) that is 30 Å high.", "dft": "Plane-wave PAW DFT in our DFT code, with a cutoff of 540 eV (around which the plane waves fade out), the Γ point alone, Gaussian smearing of 0.01 eV and a dipole correction. Each gas is one molecule in a box, at the same cutoff. Structures were converged on r²SCAN+rVV10's own forces, nearly always to 0.04 eV/Å, and to 0.1 unless a doubt says otherwise, by our optimiser, in which a learned potential only chooses the next point. Each energy is then a single point with a search for lower electronic states, magnetic ones included. The values in HSE06-D3(BJ), optB88-vdW, rev-vdW-DF2 and ωB97M-V are such single points on r²SCAN+rVV10's structures, and not those methods' own minima or saddles. VASP 6.6.1 repeated r²SCAN+rVV10's single points, with its own PAW datasets and a cutoff of 600 eV.", "form": "Its form is the product of a first reaction on the clean face: exchange of its H with the face's O–H.", "search": "Molecules were added one at a time, from 405 starts in all, which the potential PET-MAD (PET-MAD-S 1.6, learned from r²SCAN without spin), with D3(BJ) added, relaxed and ranked. In that search each took the lowest site that was left, and the earlier ones kept theirs, though DFT may have preferred other sites at each coverage. The best were also annealed from 450 K with a second learned potential. At each listed coverage DFT took a few steps from the best few of each search, and relaxed the lowest. A lower packing may exist.", "lower_forms": "In r²SCAN+rVV10, the search for a precursor's reactions on this layer found the cell with 3 molecules 0.07 eV lower, the cell with 4 molecules 0.21 eV lower and the layer with a hole 0.07 eV lower. DFT relaxed each such form, in which molecules or protons have moved. The energies below are the lowest forms', but the structures, their other properties and the run times are the first search's. ωB97M-V wasn't run on all those forms, so some energies lack it. r²SCAN+rVV10 in VASP wasn't run on all those forms, so some energies lack it."}, "known_errors": ["This method's transition states missed our check against measurements: r²SCAN+rVV10 put 18 of 19, mostly of small molecules on silicon and metals, lower against the gas than experiments do, and was off by 0.38 eV on average (76% of their mean size, or 3.7 decades in a rate at 250 °C), and rev-vdW-DF2 by 0.30 eV (59%). A second check judged r²SCAN+rVV10's mean errors by pass marks that we fixed beforehand. Its measurements are mostly of small molecules, and its desorptions mostly of weakly bound ones, near 200 K. The 55 free-energy barriers to desorption from metals were 22% off, mostly too high, which passes, but is no better than guessing one value for all (rev-vdW-DF2 was 30% off, mostly too low, and misses). Without Au and Ag r²SCAN+rVV10's error is 32%, which would miss. The 31 on bare oxides and graphite were 18% off, which passes (rev-vdW-DF2 was 29% off, and misses). The 20 prefactors of desorption were 1.5 decades off, mostly too high, which only just passes, but is no better than guessing one value for all. The 16 free-energy barriers to a first reaction on metals were 26% off, mostly too low, which misses (rev-vdW-DF2 was 26% off, mostly too low, and misses). The 14 free-energy barriers to a layer's decomposition on metals were 51% off, mostly too high, which misses, and is no better than guessing one value for all (rev-vdW-DF2 was 50% off, and misses). The worst was four times too high, in a perfect layer that left its fragments no free site, and 3 more layers gave no value. The 10 chances that a precursor reacts at a collision were 4.2 decades off, too high in 8, which misses, and is no better than guessing one value for all (rev-vdW-DF2 was 4.0 decades off, too high in 8, and misses). About half of those references are our estimates from the dose that saturates a face, whereas the calculation is for its best site. The 12 chances that H₂ or CH₄ reacts at a collision with a metal were 1.6 decades off, too high in 12, which passes (rev-vdW-DF2 was 1.0 decades off, too high in 10, and passes). The 43 full layers' densities were 27% off, which misses. On metals the outcome was right for 42 of 43 molecules that react on heating, and 18 of 27 that leave whole, which misses. Another 5 of its slowest cases hadn't ended. No rate was checked for a precursor of Mo, Ru or Hf, on a native oxide, or for any precursor on a layer.", "Of 30 random early layers that were searched again, twice as hard and from another seed, 28 (nine on conductors) were compared in r²SCAN+rVV10, as the other two had since been given another form. The full layer's count changed in 10 (36%), by one molecule in seven and by two in three, so its density is rough. At the same coverage the mean energy of adding moved by 0.05 eV on average (4% of its mean size), either way. The first molecule's moved by over 0.1 eV in five, and by 0.69 eV (32%) at most.", "This is one patch of 1.5 nm² of one glass, whose sites differ from each other and from other patches'. It has strained small rings, and hollows about 5 Å deep.", "Every molecule takes one form, that of the first on the clean face, and counts only if it lies about as close to the face as that. Later reactions, such as further bonds to the face or cross-links, are left out, as are the barriers to adding each molecule. The cell holds a whole number of molecules, so the density comes in steps of 0.69 per nm². A real layer has disorder and gaps that so small a cell can't show.", "Energies are electronic ones, extrapolated to no smearing, with no zero-point, thermal or entropy terms and no spin–orbit coupling. They hold for this slab and coverage, and the slab's size wasn't varied for this case.", "These are calculated steps on ideal slabs, and no forecast of whether or where a film grows, even where the methods agree. A rule that we built on such steps called 22 of 50 published cases of selective deposition rightly (44%), where always saying “no selectivity” gets 25.", "The SiO₂ slab isn't in its lowest form. The values here count from the slab as it was prepared, unless they say otherwise."], "doubts": ["Some of these results are doubtful; see the notes after them."], "coverages": {"about": "An energy of adding is the equation's, for each molecule that was added since the row before, and is negative where that is favourable. Heights are those of each molecule's top atom above the clean face's four highest heavy atoms. The hidden share and the widest opening (a circle's diameter) are of the molecules' van der Waals spheres, seen from straight above. The spacing is the mean distance to the nearest molecule's foot. Charges are Bader's, for each molecule's largest fragment. All but the energies are r²SCAN+rVV10's.", "in_order": [{"molecules": 0, "per_nm2": 0.0, "protons_on_the_face": {"O–H": 6}, "dipole_e_Å": -0.49, "levels_from_the_vacuum_eV": {"highest_filled": -8.16, "lowest_empty": -1.93}}, {"molecules": 1, "per_nm2": 0.7, "energy_of_adding_eV": {"r²SCAN+rVV10": -1.79, "rev-vdW-DF2": -1.7, "optB88-vdW": -1.96, "HSE06-D3(BJ)": -1.77, "ωB97M-V": -1.78, "r²SCAN+rVV10 in VASP": -1.79}, "bonds_to_the_face": {"B–O": {"for_each_molecule": 1.0, "mean_Å": 1.36}}, "hydrogen_bonds": {"the face's O–H to its O": {"for_each_molecule": 1.0, "mean_Å": 1.69}}, "heights_Å": [3.1], "spacing_Å": 12.0, "hidden_share": 0.26, "widest_opening_Å": 9.6, "charge_e": 0.87, "protons_on_the_face": {"O–H": 5}, "dipole_e_Å": -0.38, "levels_from_the_vacuum_eV": {"highest_filled": -7.28, "lowest_empty": -1.76}}, {"molecules": 2, "per_nm2": 1.4, "bonds_to_the_face": {"B–O": {"for_each_molecule": 1.0, "mean_Å": 1.36}}, "hydrogen_bonds": {"the face's O–H to its O": {"for_each_molecule": 0.5, "mean_Å": 1.69}}, "heights_Å": [3.1, 4.7], "spacing_Å": 8.3, "hidden_share": 0.51, "widest_opening_Å": 5.4, "charge_e": 0.85, "protons_on_the_face": {"O–H": 4}, "dipole_e_Å": -0.03, "levels_from_the_vacuum_eV": {"highest_filled": -6.44, "lowest_empty": -1.31}}, {"molecules": 3, "per_nm2": 2.1, "bonds_to_the_face": {"B–O": {"for_each_molecule": 1.0, "mean_Å": 1.36}}, "hydrogen_bonds": {"the face's O–H to its O": {"for_each_molecule": 0.3, "mean_Å": 2.05}}, "heights_Å": [2.9, 4.6, 5.6], "spacing_Å": 4.5, "hidden_share": 0.73, "widest_opening_Å": 4.7, "charge_e": 0.83, "protons_on_the_face": {"O–H": 3}, "dipole_e_Å": 0.44, "levels_from_the_vacuum_eV": {"highest_filled": -6.2, "lowest_empty": -0.75}}, {"molecules": 4, "per_nm2": 2.8, "is": "the full layer", "energy_of_adding": "In r²SCAN+rVV10 it's -0.97 eV between the first search's packings, and -1.11 between the lowest forms found. What lowered one of the two cells may lower the other too, so it probably lies between those.", "bonds_to_the_face": {"B–O": {"for_each_molecule": 1.0, "mean_Å": 1.36}}, "heights_Å": [4.2, 4.3, 4.8, 5.5], "spacing_Å": 4.5, "hidden_share": 0.91, "widest_opening_Å": 1.2, "charge_e": 0.82, "protons_on_the_face": {"O–H": 2}, "dipole_e_Å": 0.47, "levels_from_the_vacuum_eV": {"highest_filled": -6.1, "lowest_empty": -0.69}}, {"molecules": 5, "per_nm2": 3.4, "is": "one more than the full layer", "energy_of_adding": "In r²SCAN+rVV10 it's -0.21 eV between the first search's packings, and +0.00 between the lowest forms found. What lowered one of the two cells may lower the other too, so it probably lies between those.", "bonds_to_the_face": {"B–O": {"for_each_molecule": 1.0, "mean_Å": 1.35}}, "heights_Å": [3.6, 4.3, 4.6, 5.7, 5.8], "spacing_Å": 4.1, "hidden_share": 0.99, "widest_opening_Å": 0.4, "charge_e": 0.82, "protons_on_the_face": {"O–H": 1}, "dipole_e_Å": 0.77, "levels_from_the_vacuum_eV": {"highest_filled": -5.75, "lowest_empty": -0.34}}]}, "full_layer": {"criterion": "By our own criterion the layer is full once further molecules would each gain over 1.0 eV less than the first, on average. That includes 0.5 eV, as its first molecule lies deeper than in the separate calculation on the clean face. The rest is the least limit that we use.", "molecules": 4, "per_nm2": 2.8, "count_by_each_method_among_the_listed_coverages": {"r²SCAN+rVV10": 4, "rev-vdW-DF2": 4, "optB88-vdW": 4, "HSE06-D3(BJ)": 4}}, "values": [{"quantity": "the energy of adding the first molecule", "eV": {"r²SCAN+rVV10": -1.79, "rev-vdW-DF2": -1.7, "optB88-vdW": -1.96, "HSE06-D3(BJ)": -1.77, "ωB97M-V": -1.78, "r²SCAN+rVV10 in VASP": -1.79}, "agreement": "The slab's 5 methods with dispersion agree on the sign, and span 0.26 eV, or 15% of r²SCAN+rVV10's value."}, {"quantity": "the mean energy of adding a molecule, up to the full layer", "eV": {"r²SCAN+rVV10": -1.4, "rev-vdW-DF2": -1.28, "optB88-vdW": -1.57, "HSE06-D3(BJ)": -1.33, "ωB97M-V": -1.44}, "agreement": "The slab's 5 methods with dispersion agree on the sign, and span 0.29 eV, or 21% of r²SCAN+rVV10's value."}], "structure": {"about": "The full layer as r²SCAN+rVV10 relaxed it, in Å, without the hydrogens on carbon. The vacuum lies along +z.", "cell_in_the_plane": [[12.05, 0.0], [-0.18, 12.04]], "molecules": ["B 11.87 0.26 16.83; O 11.91 0.70 18.14; C 12.66 -0.30 18.89; C 13.46 0.39 19.98; C 11.67 -1.26 19.51; C 13.53 -0.97 17.78; C 13.83 -2.44 18.02; C 14.82 -0.21 17.50; O 12.68 -0.83 16.59", "B 7.32 7.11 16.61; O 6.36 8.07 16.81; C 6.72 8.76 18.04; C 6.36 10.22 17.92; C 5.92 8.10 19.15; C 8.26 8.47 18.13; C 8.82 8.41 19.53; C 9.07 9.41 17.24; O 8.35 7.15 17.52", "B 12.71 5.19 16.52; O 13.00 5.36 17.84; C 14.36 4.86 18.03; C 15.06 5.73 19.04; C 14.22 3.44 18.55; C 14.96 4.92 16.58; C 15.90 3.79 16.23; C 15.61 6.26 16.27; O 13.76 4.82 15.74", "B 7.48 3.02 17.35; O 6.92 3.90 18.25; C 7.47 3.55 19.55; C 7.64 4.80 20.38; C 6.47 2.59 20.19; C 8.82 2.85 19.16; C 9.26 1.75 20.10; C 9.95 3.83 18.92; O 8.49 2.26 17.87"], "atoms_of_the_face_that_they_are_bonded_to": "O 11.12 0.89 15.89; O 7.27 6.22 15.57; O 7.04 2.92 16.08; O 11.46 5.42 15.99"}, "notes_on_the_results": {"doubts": ["By r²SCAN+rVV10 this form wouldn't be taken up in 100 s at 100 Pa and then stay for a second, between 100 and 300 °C, so the layer may not form.", "Its first molecule's energy is -1.79 eV in r²SCAN+rVV10, where the separate calculation of its reactions on the clean face gave -0.94, at another site or in another pose or cell."]}, "run_times": ["search for a layer's packing with the learned potential PET-MAD and D3(BJ), 5 runs (122 to 206 atoms): 459 to 802 s each on 32 vCPUs (AMD EPYC).", "r²SCAN+rVV10 relaxation in our DFT code, with the learned potential PET-MAD choosing the steps, 3 runs (101 to 161 atoms): 21 to 129 s each on 16 vCPUs (AMD EPYC).", "r²SCAN+rVV10 single point in our DFT code, with a search for lower electronic states, 8 runs (101 to 201 atoms): 43 to 169 s each on 16 vCPUs (AMD EPYC, Intel Xeon).", "anneals by molecular dynamics, and relaxations with a learned potential, and not DFT, 5 runs (121 to 201 atoms): 53 to 96 s each on one shared H100.", "r²SCAN+rVV10 start of a relaxation in our DFT code, with the learned potential PET-MAD choosing the steps, 25 runs (121 to 201 atoms): 36 to 204 s each on 16 vCPUs (AMD EPYC, Intel Xeon).", "r²SCAN+rVV10 relaxation of a molecule in our DFT code, with the learned potential PET-MAD choosing the steps, 2 runs (2 to 22 atoms): 31 to 34 s each on 8 vCPUs (AMD EPYC, Intel Xeon).", "r²SCAN+rVV10 single point of a molecule in our DFT code, with a search for lower electronic states, 2 runs (2 to 22 atoms): 42 to 53 s each on 8 vCPUs (AMD EPYC, Intel Xeon).", "search for a layer's weakest molecule with the learned potential PET-MAD and D3(BJ) (185 atoms): 187 s on 16 vCPUs (AMD EPYC).", "rev-vdW-DF2 single point in our DFT code, with a search for lower electronic states, 6 runs (101 to 201 atoms): 34 to 241 s each on 16 vCPUs (AMD EPYC, Intel Xeon).", "optB88-vdW single point in our DFT code, with a search for lower electronic states, 6 runs (101 to 201 atoms): 57 to 134 s each on 16 vCPUs (AMD EPYC, Intel Xeon).", "HSE06-D3(BJ) single point in our DFT code, with a search for lower electronic states (101 atoms): 19 s on one H200.", "ωB97M-V single point in our DFT code, with a search for lower electronic states (101 atoms): 29 s on one H200.", "HSE06-D3(BJ) single point in our DFT code, with a search for lower electronic states, 5 runs (121 to 201 atoms): 238 to 590 s each on 16 vCPUs (AMD EPYC, Intel Xeon).", "ωB97M-V single point in our DFT code, with a search for lower electronic states, 5 runs (121 to 201 atoms): 579 to 2,261 s each on 16 vCPUs (AMD EPYC, Intel Xeon).", "rev-vdW-DF2 single point of a molecule in our DFT code, with a search for lower electronic states, 2 runs (2 to 22 atoms): 8 to 40 s each on 8 vCPUs (AMD EPYC, Intel Xeon).", "optB88-vdW single point of a molecule in our DFT code, with a search for lower electronic states, 2 runs (2 to 22 atoms): 8 to 40 s each on 8 vCPUs (AMD EPYC, Intel Xeon).", "HSE06-D3(BJ) single point of a molecule in our DFT code, with a search for lower electronic states (22 atoms): 16 s on one H100.", "ωB97M-V single point of a molecule in our DFT code, with a search for lower electronic states (22 atoms): 22 s on one H200.", "HSE06-D3(BJ) single point of a molecule in our DFT code, with a search for lower electronic states (2 atoms): 8 s on 8 vCPUs (AMD EPYC).", "ωB97M-V single point of a molecule in our DFT code, with a search for lower electronic states (2 atoms): 29 s on 8 vCPUs (AMD EPYC)."]}